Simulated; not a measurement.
{"series": "Core levels of the products of the adsorption of HfCl4 on the metals, nitrides and oxides that meet in selective deposition", "what_changes": "the surface", "about": "These values are gathered from the members' own records, and the series may have further members that aren't given here. A pair of members is compared in the methods that have both. The methods disagree on it if two put it in opposite orders, each by more than any stated margin, and it's otherwise too close to tell if one is within that margin. Signs are counted likewise. A percentage is null where the mean size is within the margin. Agreement between methods doesn't show that they're right.", "quantities": [{"quantity": "shift from free HfCl4's Hf bonded to 4 Cl, in eV", "methods_and_checks": ["Plane-wave PAW DFT in VASP 6.6.1, as the difference of total energies with and without a core hole, corrected on a surface for the hole's periodic images. Each functional takes the same structure, which r²SCAN+rVV10 in our DFT code relaxed, mostly from a learned potential's proposal. Each element's binding energies are tied to one measured line, so the functionals' agreement on their size shows little, and it's their changes between members that test them. The runs have a frozen core, and on our test molecules r²SCAN's 2p shifts of Al, Si, P and S were on average 6 to 7% larger than all-electron PySCF's, by up to 0.6 eV, and some metals' were off by as large a share or more. A small shift whose initial- and final-state parts nearly cancel can be off by a larger one. A member with unlike atoms of an element gives the sort that its note names. Unless the quantity names an element, that atom can be of another element from one member to the next, as the one that binds comes first. Outside metals each face has its own zero, its vacuum level, so a change of binding energy between faces includes that of their potentials, and spectra wouldn't show it as it stands. Members can differ in their site and coverage, and their own records have the known errors."], "members": [{"member": "Mo(110), with half a layer of O in threefold hollows (2×1)", "note": "4f7/2 of Hf in Cl3Hf, bonded to 3 Cl, and to 2 O of the surface; counted from free HfCl4's Hf bonded to 4 Cl; its sort is unchecked against measurements", "r²SCAN": -2.7, "RPBE": -2.73, "PBEsol": -2.57}, {"member": "hydroxylated monoclinic HfO₂(-111), with 2.3 terminal OH and 2.3 bridging OH per nm²", "note": "4f7/2 of Hf in Cl3Hf, bonded to 3 Cl, and to 3 O of the surface; counted from free HfCl4's Hf bonded to 4 Cl; its sort is unchecked against measurements", "r²SCAN": -2.35, "HSE06": -2.35, "PBEsol": -2.37}, {"member": "amorphous SiO₂ with 4.1 Si–CH₃ per nm²", "note": "4f7/2 of Hf in Cl3Hf, bonded to 3 Cl, and to O of the surface; counted from free HfCl4's Hf bonded to 4 Cl; its sort is unchecked against measurements", "r²SCAN": -1.51, "HSE06": -1.5, "PBEsol": -1.53}], "agreement": {"margin": 0.1, "all methods": {"on_each_member's_sign": {"agree": 3, "disagree": 0}, "on_each_pair's_order": {"agree": 3, "disagree": 0}}, "PBEsol against r²SCAN": {"on_each_member's_sign": {"agree": 3, "disagree": 0}, "on_each_pair's_order": {"agree": 3, "disagree": 0}, "mean_difference": 0.03, "mean_absolute_difference_as_percent_of_the_mean_size": 2.6, "mean_absolute_difference_in_changes_between_members_as_percent_of_their_mean_size": 12.6}, "HSE06 against r²SCAN": {"on_each_member's_sign": {"agree": 2, "disagree": 0}, "on_each_pair's_order": {"agree": 1, "disagree": 0}, "mean_difference": 0.005, "mean_absolute_difference_as_percent_of_the_mean_size": 0.3, "mean_absolute_difference_in_changes_between_members_as_percent_of_their_mean_size": 1.2}}}, {"quantity": "shift from free HfCl4's Cl bonded to Hf, in eV", "methods_and_checks": ["Plane-wave PAW DFT in VASP 6.6.1, as the difference of total energies with and without a core hole, corrected on a surface for the hole's periodic images. Each functional takes the same structure, which r²SCAN+rVV10 in our DFT code relaxed, mostly from a learned potential's proposal. Each element's binding energies are tied to one measured line, so the functionals' agreement on their size shows little, and it's their changes between members that test them. The runs have a frozen core, and on our test molecules r²SCAN's 2p shifts of Al, Si, P and S were on average 6 to 7% larger than all-electron PySCF's, by up to 0.6 eV, and some metals' were off by as large a share or more. A small shift whose initial- and final-state parts nearly cancel can be off by a larger one. A member with unlike atoms of an element gives the sort that its note names. Unless the quantity names an element, that atom can be of another element from one member to the next, as the one that binds comes first. Outside metals each face has its own zero, its vacuum level, so a change of binding energy between faces includes that of their potentials, and spectra wouldn't show it as it stands. Members can differ in their site and coverage, and their own records have the known errors."], "members": [{"member": "Mo(110), with half a layer of O in threefold hollows (2×1)", "note": "2p3/2 of Cl, bonded to 3 Mo of the surface; counted from free HfCl4's Cl bonded to Hf; its sort is unchecked against measurements", "r²SCAN": -2.19, "RPBE": -2.23, "PBEsol": -2.03}, {"member": "hydroxylated monoclinic HfO₂(-111), with 2.3 terminal OH and 2.3 bridging OH per nm²", "note": "2p3/2 of Cl, bonded to Hf of the surface; counted from free HfCl4's Cl bonded to Hf; its sort is unchecked against measurements", "r²SCAN": -3.57, "HSE06": -3.62, "PBEsol": -3.49}, {"member": "amorphous SiO₂ with 4.1 Si–CH₃ per nm²", "note": "2p3/2 of Cl, bonded to Si of the surface; counted from free HfCl4's Cl bonded to Hf; its sort is unchecked against measurements", "r²SCAN": -1.42, "HSE06": -1.46, "PBEsol": -1.49}], "agreement": {"margin": 0.1, "all methods": {"on_each_member's_sign": {"agree": 3, "disagree": 0}, "on_each_pair's_order": {"agree": 3, "disagree": 0}}, "PBEsol against r²SCAN": {"on_each_member's_sign": {"agree": 3, "disagree": 0}, "on_each_pair's_order": {"agree": 3, "disagree": 0}, "mean_difference": 0.0567, "mean_absolute_difference_as_percent_of_the_mean_size": 4.3, "mean_absolute_difference_in_changes_between_members_as_percent_of_their_mean_size": 10.7}, "HSE06 against r²SCAN": {"on_each_member's_sign": {"agree": 2, "disagree": 0}, "on_each_pair's_order": {"agree": 1, "disagree": 0}, "mean_difference": -0.045, "mean_absolute_difference_as_percent_of_the_mean_size": 1.8, "mean_absolute_difference_in_changes_between_members_as_percent_of_their_mean_size": 0.5}}}, {"quantity": "shift from the substrate's own line, of a surface atom that the species has changed, in eV", "methods_and_checks": ["Plane-wave PAW DFT in VASP 6.6.1, as the difference of total energies with and without a core hole, corrected on a surface for the hole's periodic images. Each functional takes the same structure, which r²SCAN+rVV10 in our DFT code relaxed, mostly from a learned potential's proposal. Each element's binding energies are tied to one measured line, so the functionals' agreement on their size shows little, and it's their changes between members that test them. The runs have a frozen core, and on our test molecules r²SCAN's 2p shifts of Al, Si, P and S were on average 6 to 7% larger than all-electron PySCF's, by up to 0.6 eV, and some metals' were off by as large a share or more. A small shift whose initial- and final-state parts nearly cancel can be off by a larger one. A member with unlike atoms of an element gives the sort that its note names. Unless the quantity names an element, that atom can be of another element from one member to the next, as the one that binds comes first. Outside metals each face has its own zero, its vacuum level, so a change of binding energy between faces includes that of their potentials, and spectra wouldn't show it as it stands. Members can differ in their site and coverage, and their own records have the known errors."], "members": [{"member": "Mo(110), with half a layer of O in threefold hollows (2×1)", "note": "3d5/2 of surface Mo bonded to O and 10 Mo, and to Cl of the species; its sort is unchecked against measurements", "r²SCAN": 0.09, "RPBE": 0.06, "PBEsol": 0.07}, {"member": "hydroxylated monoclinic HfO₂(-111), with 2.3 terminal OH and 2.3 bridging OH per nm²", "note": "4f7/2 of surface Hf bonded to 6 O, and to Cl of the species; its sort is unchecked against measurements", "r²SCAN": 0.1, "HSE06": 0.11, "PBEsol": 0.08}, {"member": "amorphous SiO₂ with 4.1 Si–CH₃ per nm²", "note": "2p3/2 of surface Si bonded to 2 O and C, and to Cl of the species; its sort is unchecked against measurements", "r²SCAN": -0.49, "HSE06": -0.46, "PBEsol": -0.45}], "agreement": {"margin": 0.1, "all methods": {"on_each_member's_sign": {"agree": 1, "disagree": 0, "too_close_to_tell": 2}, "on_each_pair's_order": {"agree": 2, "disagree": 0, "too_close_to_tell": 1}}, "PBEsol against r²SCAN": {"on_each_member's_sign": {"agree": 1, "disagree": 0, "too_close_to_tell": 2}, "on_each_pair's_order": {"agree": 2, "disagree": 0, "too_close_to_tell": 1}, "mean_difference": 0.0, "mean_absolute_difference_as_percent_of_the_mean_size": 11.8, "mean_absolute_difference_in_changes_between_members_as_percent_of_their_mean_size": 10.2}, "HSE06 against r²SCAN": {"on_each_member's_sign": {"agree": 1, "disagree": 0, "too_close_to_tell": 1}, "on_each_pair's_order": {"agree": 1, "disagree": 0}, "mean_difference": 0.02, "mean_absolute_difference_as_percent_of_the_mean_size": 6.8, "mean_absolute_difference_in_changes_between_members_as_percent_of_their_mean_size": 3.4}}}, {"quantity": "Hf 4f7/2 binding energy from the clean face's vacuum level, in eV", "methods_and_checks": ["Plane-wave PAW DFT in VASP 6.6.1, as the difference of total energies with and without a core hole, corrected on a surface for the hole's periodic images. Each functional takes the same structure, which r²SCAN+rVV10 in our DFT code relaxed, mostly from a learned potential's proposal. Each element's binding energies are tied to one measured line, so the functionals' agreement on their size shows little, and it's their changes between members that test them. The runs have a frozen core, and on our test molecules r²SCAN's 2p shifts of Al, Si, P and S were on average 6 to 7% larger than all-electron PySCF's, by up to 0.6 eV, and some metals' were off by as large a share or more. A small shift whose initial- and final-state parts nearly cancel can be off by a larger one. A member with unlike atoms of an element gives the sort that its note names. Unless the quantity names an element, that atom can be of another element from one member to the next, as the one that binds comes first. Outside metals each face has its own zero, its vacuum level, so a change of binding energy between faces includes that of their potentials, and spectra wouldn't show it as it stands. Members can differ in their site and coverage, and their own records have the known errors."], "members": [{"member": "hydroxylated monoclinic HfO₂(-111), with 2.3 terminal OH and 2.3 bridging OH per nm²", "note": "4f7/2 of Hf in Cl3Hf, bonded to 3 Cl, and to 3 O of the surface; its sort is unchecked against measurements", "r²SCAN": 21.92, "HSE06": 21.92, "PBEsol": 21.52}, {"member": "amorphous SiO₂ with 4.1 Si–CH₃ per nm²", "note": "4f7/2 of Hf in Cl3Hf, bonded to 3 Cl, and to O of the surface; its sort is unchecked against measurements", "r²SCAN": 22.76, "HSE06": 22.77, "PBEsol": 22.36}], "agreement": {"margin": 0.1, "all methods": {"on_each_member's_sign": {"agree": 2, "disagree": 0}, "on_each_pair's_order": {"agree": 1, "disagree": 0}}, "HSE06 against r²SCAN": {"on_each_member's_sign": {"agree": 2, "disagree": 0}, "on_each_pair's_order": {"agree": 1, "disagree": 0}, "mean_difference": 0.005, "mean_absolute_difference_as_percent_of_the_mean_size": 0.0, "mean_absolute_difference_in_changes_between_members_as_percent_of_their_mean_size": 1.2}, "PBEsol against r²SCAN": {"on_each_member's_sign": {"agree": 2, "disagree": 0}, "on_each_pair's_order": {"agree": 1, "disagree": 0}, "mean_difference": -0.4, "mean_absolute_difference_as_percent_of_the_mean_size": 1.8, "mean_absolute_difference_in_changes_between_members_as_percent_of_their_mean_size": 0.0}}}, {"quantity": "Cl 2p3/2 binding energy from the clean face's vacuum level, in eV", "methods_and_checks": ["Plane-wave PAW DFT in VASP 6.6.1, as the difference of total energies with and without a core hole, corrected on a surface for the hole's periodic images. Each functional takes the same structure, which r²SCAN+rVV10 in our DFT code relaxed, mostly from a learned potential's proposal. Each element's binding energies are tied to one measured line, so the functionals' agreement on their size shows little, and it's their changes between members that test them. The runs have a frozen core, and on our test molecules r²SCAN's 2p shifts of Al, Si, P and S were on average 6 to 7% larger than all-electron PySCF's, by up to 0.6 eV, and some metals' were off by as large a share or more. A small shift whose initial- and final-state parts nearly cancel can be off by a larger one. A member with unlike atoms of an element gives the sort that its note names. Unless the quantity names an element, that atom can be of another element from one member to the next, as the one that binds comes first. Outside metals each face has its own zero, its vacuum level, so a change of binding energy between faces includes that of their potentials, and spectra wouldn't show it as it stands. Members can differ in their site and coverage, and their own records have the known errors."], "members": [{"member": "hydroxylated monoclinic HfO₂(-111), with 2.3 terminal OH and 2.3 bridging OH per nm²", "note": "2p3/2 of Cl, bonded to Hf of the surface; its sort is unchecked against measurements", "r²SCAN": 202.56, "HSE06": 202.53, "PBEsol": 202.65}, {"member": "amorphous SiO₂ with 4.1 Si–CH₃ per nm²", "note": "2p3/2 of Cl, bonded to Si of the surface; its sort is unchecked against measurements", "r²SCAN": 204.7, "HSE06": 204.69, "PBEsol": 204.65}], "agreement": {"margin": 0.1, "all methods": {"on_each_member's_sign": {"agree": 2, "disagree": 0}, "on_each_pair's_order": {"agree": 1, "disagree": 0}}, "HSE06 against r²SCAN": {"on_each_member's_sign": {"agree": 2, "disagree": 0}, "on_each_pair's_order": {"agree": 1, "disagree": 0}, "mean_difference": -0.02, "mean_absolute_difference_as_percent_of_the_mean_size": 0.0, "mean_absolute_difference_in_changes_between_members_as_percent_of_their_mean_size": 0.9}, "PBEsol against r²SCAN": {"on_each_member's_sign": {"agree": 2, "disagree": 0}, "on_each_pair's_order": {"agree": 1, "disagree": 0}, "mean_difference": 0.02, "mean_absolute_difference_as_percent_of_the_mean_size": 0.0, "mean_absolute_difference_in_changes_between_members_as_percent_of_their_mean_size": 6.5}}}]}